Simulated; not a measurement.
{"formula": "InSn3", "space_group": "P-6m2", "property": "Mössbauer parameters", "of": {"nucleus": "119Sn"}, "method": {"name": "r²SCAN", "program": "dft", "known_error": "In our tests its isomer shifts missed 27 measured ones by 0.12 mm/s on average, and its splittings were typically a quarter off, and too large for tin(II)."}, "notes": ["The parameters are for atoms at rest. Velocities are for the γ ray of 23.87 keV. The splitting has the sign of eQVzz, for the excited level's tabulated quadrupole moment Q of −132 mb (Stone, IAEA, INDC(NDS)-0833, 2021). A site's number counts its element's sites in the structure's order.", "The isomer shift is against CaSnO₃ or SnO₂, from the density at the nucleus by a straight line that is fitted to the measured shifts of 27 sites. How well it ranks similar crystals hasn't been tested.", "Spin–orbit coupling is left out, which can move the gradients at and beside In and Sn. In our tests it moved some heavy elements' by next to nothing, and Bi's in Bi₂Se₃ by over half.", "The remaining notes are on the crystal's structure and ground state.", "r²SCAN puts grey tin, the reference for Sn, about 0.1 eV per atom too far below white tin, the metal (against the real difference in Mehl et al., arXiv:2010.07168). So a metal's formation energy can be about 0.1 eV too high for each Sn atom, as our fit to measured intermetallics also finds, with a wide scatter. That changes its energy above the hull only where elemental Sn is a competing phase."], "caution": "Some of these results are doubtful; see the notes after them.", "structure": {"cell": {"a": 3.335, "c": 11.138}, "sites": [["In", "1a", 0, 0, 0], ["Sn", "1b", 0, 0, 0.5], ["Sn", "2h", "1/3", "2/3", 0.25]], "relaxed_in": "r²SCAN", "starting_structure": "a calculated one from the Alexandria database"}, "values": {"sites": {"Sn1": {"isomer_shift_mm_per_s": 2.91, "quadrupole_splitting_mm_per_s": 0.11}, "Sn2": {"isomer_shift_mm_per_s": 2.89, "quadrupole_splitting_mm_per_s": 0.1}}, "mean_isomer_shift_mm_per_s": 2.9}, "ground_state": {"method": "r²SCAN", "program": "dft", "energy_above_hull_meV_per_atom": 186, "magnetic_order": "none"}, "notes_on_the_results": {"notes": ["At Sn1, a coarser mesh of k-points changes the quadrupole splitting by 0.03 mm/s.", "So its gradient, in 10²¹ V/m², isn't given as a value: Vzz = −1.32 along c and η = 0.", "At Sn2, a coarser mesh of k-points changes the quadrupole splitting by 0.03 mm/s.", "So its gradient, in 10²¹ V/m², isn't given as a value: Vzz = −1.22 along c and η = 0.", "By Löwdin's projections, Sn1's valence shell holds 1.69 s and 2.27 p electrons, of which the p orbital along the axis of Vzz holds 0.77 electrons, and the two across it 0.75 each on average; Sn2's valence shell holds 1.66 s and 2.27 p electrons, of which the p orbital along the axis of Vzz holds 0.76 electrons, and the two across it 0.75 each on average. These counts move charge from anions to cations, so they compare only between sites with like neighbours, and to about 0.03 electron. In our tests an imbalance of under 0.2 electron followed the gradient poorly. In a few test crystals an s electron was worth about +3.6 mm/s of shift, and a p electron −0.4.", "The remaining notes are on the crystal's structure and ground state.", "Another structure of this formula, one from the Materials Project in space group P6_3/mmc, lies 7 meV per atom below the crystal."]}, "run_times": {"this_property": ["r²SCAN single point with electric field gradients (4 atoms, 10,890 k-points): 19 s on 16 vCPUs (Intel Xeon).", "r²SCAN single point with electric field gradients (4 atoms, 4,608 k-points): 53 s on 4 vCPUs (Intel Xeon).", "r²SCAN single point (4 atoms, 2,400 k-points): 44 s on 4 vCPUs (Intel Xeon).", "Together these used 12 vCPU-minutes."]}}